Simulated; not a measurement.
{"formula": "Zr2RhSi", "space_group": "Pmc2_1", "property": "orbital make-up of the electronic states", "method": {"name": "r²SCAN, with Löwdin's projections of the states", "program": "our DFT code", "known_error": "In our tests on 61 crystals, our DFT code and VASP agreed within 0.05 eV on a centre and 1 point on a share nine times in ten, but another choice of orbitals often changes a share by 10 to 60% of itself, and typically moves a centre by 0.1 eV, or by 0.3 for an early metal's d and 0.7 for a metal's p."}, "notes": ["Our DFT code projects the states on free atoms' orbitals, made orthogonal by Löwdin's method, and our own script averages over energy, so counts and shares are approximate.", "A shell's centre is the mean energy of the middle 80% of its filled states, over all its element's atoms, and its marks are the means around their 10% and 90% points. Its count includes its share of the bonds, so a formally empty shell has one too.", "Energies are from the Fermi level, and states are counted down to −12 eV, or −17 for Zr 4d and Si 3p. A shell may have gaps between its marks, so its centre is a mean and needn't be a level. Weight in a distant band can pull a mark far out, and the centre too.", "Densities of states are of both spins, and are converged to about 5%, except beside narrow peaks and in dips. Those at the Fermi level are averaged over about 0.1 eV, so beside a steep edge they take in its tail.", "The rest of the states lies in shells that aren't named, such as most elements' outer s, or in no orbital, as between the atoms. Most metals' empty p shells aren't projected on, so their neighbours' counts and shares take in part of that weight."], "values": {"filled_shells": {"Zr 4d": {"electrons_per_atom": 3.0, "centre_eV": -2.35, "lower_mark_eV": -5.2, "upper_mark_eV": -0.4}, "Rh 4d": {"electrons_per_atom": 8.3, "centre_eV": -3.22, "lower_mark_eV": -4.4, "upper_mark_eV": -1.5}, "Si 3p": {"electrons_per_atom": 3.1, "centre_eV": -3.13, "lower_mark_eV": -5.0, "upper_mark_eV": -0.9}}, "states_at_the_fermi_level_per_eV_per_atom": 0.8, "mean_states_per_eV_per_atom_in_ranges_from_the_fermi_level": {"−1.5 to 0 eV": 0.68, "−0.3 to 0 eV": 0.68, "0 to 0.3 eV": 0.81, "0 to 1.5 eV": 0.73}, "shares_at_the_fermi_level_percent": {"Zr 4d": 64, "Rh 4d": 18, "Si 3p": 6, "the rest": 12}, "states_at_the_fermi_level_per_eV_per_atom_of_its_element": {"Zr 4d": 1.02, "Rh 4d": 0.58, "Si 3p": 0.18}}, "structure": {"cell": {"a": 3.938, "b": 5.427, "c": 6.86}, "sites": [["Zr", "2a", 0, 0.1209, 0], ["Zr", "2b", 0.5, 0.3833, 0.3515], ["Rh", "2a", 0, 0.391, 0.6278], ["Si", "2b", 0.5, 0.1097, 0.7177]], "relaxed_in": "r²SCAN", "starting_structure": "a calculated one from the Open Quantum Materials Database"}, "ground_state": {"method": "r²SCAN", "program": "our DFT code", "energy_above_hull_meV_per_atom": 82, "magnetic_order": "none"}, "notes_on_the_results": {"notes": ["Within 1.5 eV of the Fermi level the density of states, per eV and atom and averaged over about 0.1 eV, is highest (0.94) at the lower end of that range. Within 1.5 eV of the Fermi level it is lowest (0.35) at −0.45 eV."]}, "run_times": {"this_property": ["Our DFT code, r²SCAN single point with density of states (8 atoms, 315 k-points, 2,040-point k-mesh for the density of states): 52 s on 16 vCPUs (Intel Xeon)."]}}